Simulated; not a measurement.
{"formula": "Ag3Sn", "space_group": "Pm-3m", "property": "orbital make-up of the electronic states", "method": {"name": "r²SCAN, with Löwdin's projections of the states", "program": "our DFT code", "known_error": "In our tests on 61 crystals, our DFT code and VASP agreed within 0.05 eV on a centre and 1 point on a share nine times in ten, but another choice of orbitals often changes a share by 10 to 60% of itself, and typically moves a centre by 0.1 eV, or by 0.3 for an early metal's d and 0.7 for a metal's p."}, "notes": ["Our DFT code projects the states on free atoms' orbitals, made orthogonal by Löwdin's method, and our own script averages over energy, so counts and shares are approximate.", "A shell's centre is the mean energy of the middle 80% of its filled states, over all its element's atoms, and its marks are the means around their 10% and 90% points. Its count includes its share of the bonds, so a formally empty shell has one too.", "Energies are from the Fermi level, and states are counted down to −12 eV, or −17 for Sn 5s and Sn 5p. A shell may have gaps between its marks, so its centre is a mean and needn't be a level. Weight in a distant band can pull a mark far out, and the centre too.", "Densities of states are of both spins, and are converged to about 5%, except beside narrow peaks and in dips. Those at the Fermi level are averaged over about 0.1 eV, so beside a steep edge they take in its tail.", "The rest of the states lies in shells that aren't named, such as most elements' outer s, or in no orbital, as between the atoms. Most metals' empty p shells aren't projected on, so their neighbours' counts and shares take in part of that weight.", "These states are calculated without spin–orbit coupling, which would split Sn 5p.", "The remaining notes are on the crystal's structure and ground state.", "r²SCAN puts grey tin, the reference for Sn, about 0.1 eV per atom too far below white tin, the metal (against the real difference in Mehl et al., arXiv:2010.07168). So a metal's formation energy can be about 0.1 eV too high for each Sn atom, as our fit to measured intermetallics also finds, with a wide scatter. That changes its energy above the hull only where elemental Sn is a competing phase."], "caution": "The crystal's structure or ground state is in some doubt; see the notes after the results.", "values": {"filled_shells": {"Ag 4d": {"electrons_per_atom": 9.8, "centre_eV": -5.01, "lower_mark_eV": -6.1, "upper_mark_eV": -3.8}, "Sn 5s": {"electrons_per_atom": 1.7, "centre_eV": -7.41, "lower_mark_eV": -9.5, "upper_mark_eV": -1.8}, "Sn 5p": {"electrons_per_atom": 3.1, "centre_eV": -3.31, "lower_mark_eV": -6.3, "upper_mark_eV": -0.5}}, "states_at_the_fermi_level_per_eV_per_atom": 0.29, "mean_states_per_eV_per_atom_in_ranges_from_the_fermi_level": {"−1.5 to 0 eV": 0.35, "−0.3 to 0 eV": 0.32, "0 to 0.3 eV": 0.29, "0 to 1.5 eV": 0.26}, "shares_at_the_fermi_level_percent": {"Sn 5p": 51, "Ag 4d": 13, "Sn 5s": 7, "the rest": 29}, "states_at_the_fermi_level_per_eV_per_atom_of_its_element": {"Ag 4d": 0.052, "Sn 5s": 0.086, "Sn 5p": 0.6}}, "structure": {"cell": {"a": 4.227}, "sites": [["Ag", "3c", 0, 0.5, 0.5], ["Sn", "1a", 0, 0, 0]], "relaxed_in": "r²SCAN", "starting_structure": "a calculated one from the Alexandria database"}, "ground_state": {"method": "r²SCAN", "program": "our DFT code", "energy_above_hull_meV_per_atom": 43, "magnetic_order": "none"}, "notes_on_the_results": {"notes": ["Within 1.5 eV of the Fermi level the density of states, per eV and atom and averaged over about 0.1 eV, is highest (0.38) at −1.25 eV. Within 1.5 eV of the Fermi level it is lowest (0.21) at the upper end of that range.", "The remaining notes are on the crystal's structure and ground state.", "Another structure of this formula, one built by analogy in space group Cmcm, lies 25 meV per atom below the crystal.", "Another structure of this formula, a measured one (COD 9011118) in space group Pmmn, lies 23 meV per atom below the crystal."]}, "run_times": {"this_property": ["Our DFT code, r²SCAN single point with density of states (4 atoms, 9×9×9 k-mesh, 16×16×16 k-mesh for the density of states): 9 s on 4 vCPUs (AMD EPYC)."]}}